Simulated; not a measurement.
{"formula": "W2SeS3", "space_group": "Pm", "property": "self-trapping of a carrier as a small polaron", "of": {"carrier": "hole"}, "method": {"name": "r²SCAN+rVV10 supercell at one k-point, searched from several distortions in PBEsol, with the carrier's self-interaction avoided by taking its energy from an orbital of the distorted, neutral cell and its forces from a run with a twentieth of it", "program": "VASP 6.6.1, with our DFT code for the permittivities", "known_error": "In 34 cases in oxides and halides, of which only three were free holes, it agreed with measurement on whether a carrier traps itself."}, "notes": ["Only a few of the crystal's bonds and sites were distorted, so a trap elsewhere isn't ruled out.", "The values leave out spin–orbit coupling.", "The remaining notes are on the crystal's structure and ground state.", "The gap in r²SCAN+rVV10 is typically 20 to 30% too narrow, by our tests.", "With spin–orbit coupling a gap in r²SCAN+rVV10 is usually too narrow, so it needn't be nearer the real one than the gap without."], "caution": "The crystal's structure or ground state is in some doubt; see the notes after the results.", "structure": {"cell": {"a": 5.544, "b": 3.204, "c": 7.343, "beta": 120.31}, "sites": [["W", "1a", 0, 0, 0], ["W", "1b", 0.4943, 0.5, 0.9994], ["Se", "1a", 0.8442, 0, 0.2696], ["S", "1a", 0.5032, 0, 0.758], ["S", "1b", -0.0016, 0.5, 0.7539], ["S", "1b", 0.3274, 0.5, 0.2443]], "relaxed_in": "r²SCAN+rVV10", "starting_structure": "a calculated one from the Open Quantum Materials Database"}, "values": {"trapping_energy_eV": 0.0}, "ground_state": {"method": "r²SCAN+rVV10", "program": "our DFT code", "energy_above_hull_meV_per_atom": 3, "magnetic_order": "none"}, "notes_on_the_results": {"notes": ["The supercell has 48 atoms, and its images lie 9.7 Å apart. In that cell, at one mean-value k-point, away from Γ, VASP relaxed seven starting distortions with PBEsol, in which none bound the hole, and then the likeliest of them with r²SCAN+rVV10. In r²SCAN+rVV10, at that k-point, the undistorted cell's highest filled orbital is 75% on W, 19% on S and 7% on Se, counting only what lies within spheres about the atoms.", "No self-trapped hole was found. From the likeliest starting structure it spread too far to count as localised in both functionals, even when the forces that it exerts on the atoms were artificially increased. So the trapping energy is given as 0. A large polaron, wider than the cell, isn't ruled out.", "A starting distortion around a single atom was calculated for W, S and Se. A lower state may have been missed, since the starting structures covered one of the three sites of S.", "The remaining notes are on the crystal's structure and ground state.", "The crystal's relaxation moved far from the starting structure."]}, "run_times": {"this_property": ["Our DFT code, r²SCAN single point, 2 runs (6 atoms): 7 s (72 k-points) and 13 s (320 k-points) on 4 vCPUs (AMD EPYC).", "Our DFT code, r²SCAN single point with band energies, 2 runs (6 atoms, 72 k-points): 9 s (bands at 40 k-points) and 18 s (bands at 165 k-points) on 4 vCPUs (AMD EPYC).", "Our DFT code, r²SCAN DFPT Γ-point phonons, permittivity and Born charges with their ground state (6 atoms, 140 k-points, further k-points of its own for the field's response): 30 s on 16 vCPUs (AMD EPYC)."]}}